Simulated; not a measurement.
{"material": "amorphous Ge₅₀Si₅₀ oxide", "family": "silicate glasses and oxynitrides", "design": {"base": "Si", "second": "Ge", "second_percent": 50, "third": null, "third_percent": 0, "fourth": null, "fourth_percent": 0, "nitrogen": 0}, "nominal_atomic_percent": {"Ge": 16.67, "O": 66.67, "Si": 16.67}, "method": "One cell of this glass, which learned potentials quenched from the melt and DFT then relaxed. One cell's values scatter about the glass's. Springs kept the hot anions from pairing. So fast a quench leaves more disorder than a real glass has, and the composition may really crystallise or unmix. VASP then calculated the cells in r²SCAN+rVV10 at one k-point, without spin. A cell counts as relaxed if no force is over 0.15 eV/Å. A learned potential proposes how the ions follow a strain or a field, and directions in which it slides are pinned. That can leave one cell's modulus a fifth too high. The moduli are Voigt's averages, an upper bound. Neighbours are counted within 1.32 times the cation's usual distance to its three nearest anions, and their means are over the cations. The mean bond length averages each kind of bond's median. The formation energy is from the elements' crystals and molecules, whose runs had their own cutoff and k-meshes, with no correction. The electrons' responses are plain r²SCAN's. The spectrum is of independent electrons on a finer mesh, with the empty bands raised by HSE06's shift. Tauc's line is fitted where α is 30,000 to 200,000 per cm, and no gap is given where it ends well below the cells' lowest transitions. The index is at 633 nm, from ε∞ in a finite field, with that spectrum's dispersion.", "check_against_measurements": {"summary": "Against measurements on dense films and bulk glasses of oxides and oxynitrides, this method's mean error, and its root-mean-square error in a change, were: density 1% low and 5% (45 cases); Young's modulus 18% low and 21% (29 cases); index 1% high and 3% (34 cases); dielectric constant κ 3% low and 37% (76 cases); Tauc gap 13% low and 23% (31 cases, and 1 with no value). Over amorphous materials of all sorts, they were 1% high and 2% for 50 bond lengths, and 1% high and 13% for 53 coordination numbers. No formation energy or thermal conductivity was compared.", "properties": {"density": {"bar": "met", "least_change_taken_as_resolved": "12%"}, "Young's modulus": {"bar": "missed, with an error in a change of 21% (23% among films), against a bar of 11% and 64% for predicting no change", "least_change_taken_as_resolved": "26%"}, "refractive index": {"bar": "missed, with an error in a change of 4.1% among films, against a bar of 3.5% and 19% for predicting no change", "least_change_taken_as_resolved": "7%"}, "dielectric constant κ": {"bar": "missed, with an error in a change of 37% (45% among films), against a bar of 15% and 90% for predicting no change", "least_change_taken_as_resolved": "57%"}, "Tauc gap": {"bar": "missed, with an error in a change of 23%, against a bar of 9% and 39% for predicting no change", "least_change_taken_as_resolved": "26%"}, "mean bond length": {"bar": "missed, with an error in a change of 2.7% among films, against a bar of 2% and 22% for predicting no change", "least_change_taken_as_resolved": "4%"}, "mean coordination number": {"bar": "missed, with an error in a change of 13% (15% among films), against a bar of 10% and 69% for predicting no change", "least_change_taken_as_resolved": "17%"}}}, "atoms_in_the_cell": {"Ge": 17, "O": 68, "Si": 17}, "density_g_per_cm3": 2.864, "youngs_modulus_gpa": 55.297, "mean_coordination": 4.029, "mean_bond_length_angstrom": 1.689, "formation_energy_ev_per_atom": -2.318, "static_dielectric_constant": 4.512, "refractive_index": 1.525, "tauc_gap_ev": 5.704, "bulk_modulus_gpa": 33.733, "shear_modulus_gpa": 22.537, "electronic_dielectric_constant": 2.292, "hse06_gap_between_levels_at_gamma_ev": 5.605, "failures": [], "structure_from_the_learned_potential": {"cubic_cell_side_angstrom": 11.797, "positions_angstrom": {"Ge": [[6.12, 2.776, 7.286], [6.285, 8.155, 9.854], [10.633, 4.02, 4.417], [4.33, 9.151, 2.131], [1.557, 5.478, 0.021], [3.802, 4.317, 2.203], [3.783, 0.3, 9.719], [3.302, 7.571, 9.879], [0.633, 4.164, 9.095], [7.739, 2.973, 4.71], [4.58, 2.882, 4.637], [0.983, 0.809, 8.405], [9.859, 8.386, 7.104], [0.819, 7.175, 8.778], [6.989, 9.173, 7.066], [5.972, 9.936, 4.464], [2.956, 1.402, 2.637]], "O": [[3.627, 2.67, 1.62], [11.508, 7.556, 10.068], [9.273, 7.708, 11.451], [3.12, 0.016, 1.638], [5.485, 9.534, 0.909], [11.661, 7.157, 7.292], [2.184, 8.257, 8.714], [3.134, 11.046, 10.93], [1.213, 4.081, 10.762], [8.899, 4.15, 4.178], [4.75, 7.524, 2.601], [2.707, 0.475, 8.347], [6.64, 6.463, 10.317], [9.328, 5.632, 1.353], [3.891, 1.347, 4.123], [9.256, 8.143, 2.31], [8.636, 1.441, 0.559], [6.181, 3.047, 3.938], [6.492, 11.76, 0.096], [0.417, 11.565, 9.667], [7.139, 6.99, 1.288], [5.313, 11.435, 9.257], [7.155, 9.405, 10.699], [11.29, 4.707, 2.97], [5.391, 5.053, 2.062], [8.065, 10.122, 1.253], [2.102, 6.962, 11.047], [11.597, 11.599, 4.522], [9.389, 6.624, 6.9], [10.565, 9.962, 10.932], [10.866, 4.809, 8.461], [8.442, 1.452, 4.237], [11.028, 9.597, 6.444], [11.753, 5.738, 0.634], [3.567, 4.146, 3.951], [7.798, 0.653, 9.786], [5.849, 3.452, 8.853], [10.951, 0.836, 11.596], [4.923, 4.297, 11.091], [4.639, 2.978, 6.372], [9.437, 11.648, 5.997], [4.19, 6.131, 9.425], [7.487, 3.408, 6.406], [9.546, 8.683, 8.837], [0.128, 0.27, 7.01], [2.832, 9.32, 1.259], [6.511, 1.106, 7.464], [7.417, 10.559, 8.013], [5.605, 9.206, 5.994], [4.488, 10.15, 3.566], [4.759, 6.681, 0.166], [9.053, 10.649, 3.599], [10.598, 1.139, 2.391], [11.17, 4.899, 5.818], [10.516, 3.297, 0.85], [0.881, 10.81, 0.414], [0.744, 2.549, 8.476], [1.279, 1.54, 3.034], [6.587, 2.457, 11.198], [6.878, 11.357, 4.942], [11.206, 2.398, 4.663], [4.599, 8.71, 10.079], [6.609, 7.917, 8.177], [4.1, 1.93, 10.278], [7.034, 8.992, 3.444], [1.566, 5.574, 8.578], [8.442, 8.907, 6.163], [2.536, 5.221, 1.437]], "Si": [[8.399, 9.472, 2.696], [5.591, 6.587, 1.567], [8.768, 7.126, 1.107], [2.479, 10.773, 0.588], [10.19, 1.701, 0.929], [6.768, 0.056, 8.659], [11.004, 11.182, 6.014], [10.725, 5.742, 7.11], [11.628, 1.185, 3.655], [11.568, 11.227, 11.1], [8.455, 11.7, 4.706], [6.786, 10.189, 0.284], [10.715, 4.805, 1.45], [5.344, 2.951, 10.321], [7.455, 1.122, 11.319], [5.194, 5.808, 10.656], [10.189, 8.488, 10.329]]}}, "structure_relaxed_by_dft": {"cubic_cell_side_angstrom": 11.753, "positions_angstrom": {"Ge": [[6.098, 2.787, 7.277], [6.293, 8.109, 9.821], [10.615, 4.0, 4.396], [4.295, 9.11, 2.132], [1.563, 5.491, 0.024], [3.798, 4.296, 2.184], [3.777, 0.262, 9.673], [3.297, 7.581, 9.824], [0.64, 4.153, 9.065], [7.716, 2.976, 4.696], [4.555, 2.873, 4.632], [0.995, 0.793, 8.359], [9.83, 8.332, 7.072], [0.817, 7.164, 8.729], [6.981, 9.132, 7.038], [5.93, 9.916, 4.459], [2.972, 1.375, 2.61]], "O": [[3.639, 2.65, 1.592], [11.47, 7.537, 10.031], [9.232, 7.667, 11.413], [3.152, 11.748, 1.6], [5.451, 9.481, 0.903], [11.58, 7.133, 7.26], [2.177, 8.258, 8.651], [3.111, 10.948, 10.864], [1.234, 4.083, 10.727], [8.881, 4.148, 4.157], [4.722, 7.488, 2.618], [2.715, 0.448, 8.291], [6.617, 6.411, 10.295], [9.284, 5.601, 1.368], [3.883, 1.326, 4.111], [9.229, 8.109, 2.321], [8.59, 1.452, 0.573], [6.157, 3.031, 3.925], [6.444, 11.719, 0.102], [0.422, 11.497, 9.615], [7.108, 6.986, 1.289], [5.313, 11.364, 9.222], [7.154, 9.368, 10.666], [11.281, 4.681, 2.949], [5.393, 5.024, 2.048], [8.029, 10.093, 1.264], [2.1, 6.977, 11.002], [11.556, 11.534, 4.485], [9.313, 6.57, 6.886], [10.503, 9.929, 10.895], [10.814, 4.778, 8.451], [8.426, 1.461, 4.209], [10.996, 9.558, 6.421], [11.706, 5.746, 0.623], [3.541, 4.13, 3.932], [7.765, 0.671, 9.762], [5.81, 3.454, 8.848], [10.896, 0.85, 11.518], [4.831, 4.282, 11.068], [4.609, 2.984, 6.369], [9.405, 11.622, 5.988], [4.166, 6.122, 9.381], [7.477, 3.411, 6.398], [9.491, 8.638, 8.802], [0.135, 0.284, 6.961], [2.794, 9.256, 1.256], [6.484, 1.11, 7.435], [7.426, 10.522, 7.977], [5.575, 9.178, 5.992], [4.447, 10.129, 3.557], [4.727, 6.672, 0.176], [9.024, 10.607, 3.606], [10.559, 1.134, 2.369], [11.14, 4.87, 5.807], [10.488, 3.293, 0.826], [0.867, 10.793, 0.417], [0.766, 2.534, 8.46], [1.287, 1.511, 2.983], [6.532, 2.466, 11.189], [6.842, 11.338, 4.931], [11.19, 2.377, 4.641], [4.614, 8.7, 10.018], [6.623, 7.862, 8.147], [4.063, 1.895, 10.25], [6.991, 8.964, 3.44], [1.561, 5.562, 8.519], [8.424, 8.869, 6.112], [2.526, 5.218, 1.447]], "Si": [[8.366, 9.436, 2.703], [5.568, 6.567, 1.574], [8.736, 7.096, 1.116], [2.464, 10.71, 0.576], [10.15, 1.704, 0.914], [6.759, 0.056, 8.623], [10.968, 11.134, 5.981], [10.654, 5.7, 7.095], [11.597, 1.166, 3.623], [11.513, 11.188, 11.048], [8.423, 11.67, 4.698], [6.753, 10.15, 0.289], [10.684, 4.795, 1.437], [5.285, 2.942, 10.307], [7.407, 1.134, 11.294], [5.152, 5.784, 10.625], [10.138, 8.453, 10.293]]}}, "run_times": ["melt and quench on the learned potential PET-MAD-S 1.6 (with VASP's single points, to correct its pressure), 6 runs (102 atoms): 4,140 to 12,343 s each on 4 vCPUs (AMD EPYC, Intel Xeon).", "r²SCAN+rVV10 relaxation in VASP, 6 runs (102 atoms): 660 to 1,253 s each on 16 vCPUs (AMD EPYC, Intel Xeon).", "r²SCAN response to a field in VASP, 4 runs (102 atoms): 1,371 to 3,513 s each on 16 vCPUs (AMD EPYC, Intel Xeon).", "r²SCAN+rVV10 force constants in VASP, 4 runs (102 atoms): 1,159 to 1,929 s each on 16 vCPUs (AMD EPYC).", "r²SCAN+rVV10 elastic constants in VASP, 6 runs (102 atoms): 1,982 to 3,328 s each on 16 vCPUs (AMD EPYC, Intel Xeon).", "HSE06 levels in VASP, 4 runs (102 atoms): 207 to 339 s each on 16 vCPUs (AMD EPYC).", "r²SCAN optical spectrum in VASP, 4 runs (102 atoms): 770 to 1,156 s each on 16 vCPUs (AMD EPYC, Intel Xeon).", "r²SCAN response to a field in VASP (again, by damped steps, as the Born charges had missed their sum rule), 2 runs (102 atoms): 1,600 to 3,759 s each on 16 vCPUs (AMD EPYC, Intel Xeon)."]}